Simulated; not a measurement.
{"material": "amorphous SiO₂/largely crystalline HfO₂ with an oxide layer of 50% Ce and 50% Zr", "family": "dipole layers between amorphous silica and largely crystalline hafnia", "design": {"dopant": "Ce", "codopant": "Zr", "share": 50}, "added_cations_1e14_per_cm2": {"Ce": 3.63, "Zr": 3.63}, "method": "Learned potentials made this structure. NEP89 quenched the two films, and PET-MAD relaxed them, and then, with every mass set to 25 u, melted the middle of the stack at 5000 K, held it at 3200 K for 4.5 ps, cooled it to 1400 K in 9 ps and then to 100 K, and relaxed it. r²SCAN at 500 eV (PAW, Γ point, dipole correction) then relaxed it for up to 12 steps, towards 0.12 eV/Å. Atoms tagged 0 stayed where the potentials put them, and those tagged 2 moved as one body. The undoped stacks' and crystalline oxides' values were calculated beforehand in the DFT code, with the same PAW files. A threshold shift is the vacuum step of a blank, which is the same stack with a layer of HfO₂, less this stack's.", "check_against_measurements": "This method missed its check: for six elements, differences between mean shifts were 0.32 V off, where 0.25 was allowed and predicting no change gives 0.44. That supports a large change's direction, and not its size. The other quantities are unchecked. No measured shift was compared for Ce. No measured shift was compared for Zr.", "limits": "There is no silicon channel, gate metal or fixed charge, and the layer was put at the interface by hand. The potentials have no explicit long-range electrostatics. PET-MAD's energies favour large dipoles more than r²SCAN's do, so it probably exaggerates differences between layers. The slab's free faces can set its gap. The melt's height is fixed by an assumed volume for each oxide, which the added thickness mostly repeats.", "note": "This is one small glass. Its step scatters from glass to glass by 0.6 to 1.2 V, depending on the layer, so only the mean of many is a prediction. A state's shares are as the DFT code divides it among the atoms, and another division would give other shares.", "zero_of_the_shifts": "The blank only adds HfO₂ to HfO₂, which should shift nothing, yet its vacuum step lies 0.26 ± 0.05 V from that of the stack with no layer, for an unknown cause. So the zero of these shifts is unsure by about that much, and those from the blank were mostly more negative than the measured ones.", "threshold_shift_of_all_cells_V": {"mean": -0.404, "standard_error": 0.06, "cells": 124, "mean_from_the_stack_with_no_layer": -0.144}, "r2SCAN": {"vacuum_step_hafnia_less_silica_eV": -0.798, "slab_gap_eV": 1.369, "highest_filled_state_shares": {"Si": 0.0, "O": 0.96, "Hf": 0.04, "Zr": 0.0, "Ce": 0.0}, "lowest_empty_state_shares": {"Si": 0.0, "O": 0.03, "Hf": 0.0, "Zr": 0.0, "Ce": 0.97}, "threshold_shift_V": -1.223, "largest_force_left_eV_per_angstrom": 0.053, "dopants": {"Ce": {"effective_coordination_number": 4.28, "oxygen_bond_angstrom": 2.182, "share_of_its_oxygens_on_Si": 0.12, "share_of_its_oxygens_on_Hf": 0.62}, "Zr": {"effective_coordination_number": 5.12, "oxygen_bond_angstrom": 2.076, "share_of_its_oxygens_on_Si": 0.35, "share_of_its_oxygens_on_Hf": 0.5}}, "Si_O_Si_bridges": 42, "oxygens_on_one_Si": 12, "O_O_bonds": 0}, "structure_from_the_learned_potentials": {"cell_angstrom": [10.5, 10.5, 29.0], "elements": "Si O O Si O O Si O O O O O O O O O O O Si Si O Si O O O O Si Si O O Si O O Si Si O Si O Si Si O O O O Si Si O O O O O O O Si Si O O O Si Si Si O O Si O O O Si O O O Si O Hf Hf O Hf O O O Hf O O Hf O O O O O O Hf Hf Hf O O O O Hf O Hf Hf O O Hf Hf O O Hf O Hf Hf O Hf O Hf O Hf O O O O O Hf O O Hf O O O Hf O O O O O O O O O O O Hf O Hf O Zr O Zr O O O Ce Zr O O O Ce O O O Zr Ce O Ce O O O O", "tags": "110110010111001001101111011001000100010100000111100100100011011010001010111222122112212221121211222211121221122221121111221122121121211221221112111111111111111111111111", "positions_angstrom": [[3.933, 9.526, 11.227], [3.561, 6.799, 9.499], [6.627, 9.704, 5.21], [9.979, 0.938, 10.699], [7.012, 3.666, 14.895], [6.718, 4.893, 7.404], [4.509, 2.993, 8.118], [5.886, 2.917, 9.005], [7.6, 8.615, 7.502], [10.421, 10.462, 12.007], [8.241, 4.014, 12.417], [6.829, 9.843, 9.822], [5.556, 5.339, 5.067], [1.045, 4.351, 5.728], [3.861, 9.748, 9.643], [8.348, 3.036, 8.068], [1.243, 9.675, 5.341], [7.57, 4.748, 9.967], [8.809, 4.671, 11.043], [0.204, 8.68, 6.118], [4.577, 8.068, 11.488], [8.563, 7.139, 15.052], [6.19, 0.127, 15.336], [8.836, 8.054, 9.56], [4.457, 6.346, 7.187], [8.584, 1.606, 11.084], [4.893, 6.843, 10.454], [7.862, 9.688, 6.287], [9.864, 2.401, 6.031], [9.924, 3.938, 10.152], [4.021, 10.445, 8.227], [7.293, 3.114, 5.619], [2.915, 6.08, 5.094], [0.846, 3.314, 9.722], [3.371, 5.82, 8.25], [4.822, 3.277, 6.538], [7.117, 3.914, 8.648], [9.713, 10.499, 9.419], [1.555, 5.878, 5.984], [7.488, 3.034, 13.473], [3.652, 4.265, 8.667], [3.831, 10.454, 5.107], [1.917, 5.953, 7.565], [3.85, 1.557, 8.316], [6.113, 4.17, 6.066], [0.933, 9.176, 11.753], [6.232, 7.289, 9.598], [1.482, 5.753, 12.848], [4.812, 0.242, 11.798], [1.891, 1.73, 5.96], [5.171, 9.845, 7.245], [1.975, 4.132, 10.514], [8.015, 0.734, 6.776], [0.844, 2.901, 6.464], [0.01, 6.45, 12.804], [9.223, 9.119, 5.609], [2.683, 10.059, 7.392], [0.941, 3.118, 8.078], [10.135, 8.958, 9.181], [7.296, 8.455, 9.116], [2.395, 0.167, 5.905], [4.774, 5.468, 11.282], [7.496, 9.93, 12.774], [8.362, 2.306, 6.597], [0.819, 8.634, 10.244], [4.749, 7.971, 5.188], [0.517, 7.113, 5.726], [4.431, 6.442, 5.573], [2.793, 6.426, 19.215], [0.293, 8.938, 7.725], [0.782, 1.818, 10.389], [5.069, 9.499, 5.646], [5.591, 9.393, 17.991], [8.866, 2.534, 19.945], [1.185, 5.534, 19.832], [3.816, 9.171, 22.113], [4.934, 7.422, 22.402], [6.299, 0.419, 23.875], [4.033, 6.917, 16.236], [3.815, 5.676, 22.114], [4.932, 0.421, 22.4], [6.996, 7.082, 14.588], [1.653, 8.055, 15.466], [7.597, 9.165, 23.503], [3.816, 2.173, 22.112], [1.075, 0.917, 17.791], [9.067, 5.668, 22.114], [6.343, 2.165, 21.916], [8.741, 0.415, 23.925], [0.202, 5.522, 18.04], [6.524, 9.409, 19.759], [2.349, 9.169, 23.507], [6.253, 5.507, 19.718], [3.492, 3.923, 23.926], [2.908, 9.132, 18.04], [9.386, 2.391, 18.053], [8.741, 3.914, 23.924], [4.931, 3.924, 22.4], [8.746, 7.417, 23.931], [7.594, 2.164, 23.501], [5.781, 2.205, 19.54], [8.356, 9.052, 18.945], [3.897, 5.329, 14.02], [2.346, 2.172, 23.502], [8.163, 2.504, 16.223], [1.05, 3.922, 23.876], [9.068, 9.165, 22.113], [1.672, 9.746, 16.563], [7.568, 0.88, 19.619], [10.185, 7.417, 22.405], [10.181, 3.916, 22.401], [1.097, 9.16, 21.923], [7.596, 5.666, 23.503], [10.249, 0.782, 20.131], [9.398, 7.282, 18.4], [3.498, 7.424, 23.933], [0.682, 3.784, 17.205], [10.121, 4.003, 20.386], [10.478, 7.127, 20.167], [5.142, 0.376, 20.332], [6.345, 9.163, 21.919], [6.304, 7.417, 23.876], [9.457, 0.089, 14.383], [3.386, 0.138, 15.803], [6.3, 3.92, 23.874], [2.346, 5.672, 23.506], [4.919, 3.874, 20.318], [1.093, 2.165, 21.918], [7.305, 3.683, 19.626], [9.544, 0.121, 18.269], [6.344, 5.667, 21.918], [4.572, 2.407, 15.485], [1.094, 5.666, 21.92], [2.416, 4.183, 16.369], [4.027, 1.729, 18.465], [3.492, 0.423, 23.925], [9.066, 2.164, 22.11], [9.75, 3.625, 15.899], [1.055, 7.416, 23.881], [1.05, 0.421, 23.876], [7.881, 6.414, 19.271], [6.493, 9.0, 14.251], [1.7, 3.454, 19.073], [10.182, 0.416, 22.401], [6.303, 2.188, 12.724], [4.984, 0.607, 16.935], [0.436, 8.05, 12.771], [6.849, 0.627, 11.388], [0.772, 0.147, 14.872], [6.448, 2.121, 17.497], [0.008, 8.998, 17.614], [3.102, 7.369, 14.302], [3.098, 4.587, 12.144], [8.754, 6.804, 16.58], [8.882, 0.574, 16.308], [5.374, 7.533, 20.044], [4.452, 4.607, 16.069], [8.562, 1.911, 14.092], [5.264, 5.525, 17.995], [8.751, 8.776, 14.781], [4.067, 7.535, 18.213], [4.114, 1.226, 13.886], [4.572, 8.938, 13.933], [2.119, 1.487, 19.588], [2.486, 9.587, 12.009], [3.207, 2.762, 12.817], [9.556, 6.038, 11.549], [9.622, 6.309, 14.139]]}, "structure_after_r2SCAN": {"cell_angstrom": [10.5, 10.5, 29.0], "elements": "Si O O Si O O Si O O O O O O O O O O O Si Si O Si O O O O Si Si O O Si O O Si Si O Si O Si Si O O O O Si Si O O O O O O O Si Si O O O Si Si Si O O Si O O O Si O O O Si O Hf Hf O Hf O O O Hf O O Hf O O O O O O Hf Hf Hf O O O O Hf O Hf Hf O O Hf Hf O O Hf O Hf Hf O Hf O Hf O Hf O O O O O Hf O O Hf O O O Hf O O O O O O O O O O O Hf O Hf O Zr O Zr O O O Ce Zr O O O Ce O O O Zr Ce O Ce O O O O", "tags": "110110010111001001101111011001000100010100000111100100100011011010001010111222122112212221121211222211121221122221121111221122121121211221221112111111111111111111111111", "positions_angstrom": [[4.042, 9.549, 11.236], [3.578, 6.809, 9.494], [6.627, 9.704, 5.21], [10.074, 0.928, 10.727], [7.366, 3.73, 14.913], [6.718, 4.893, 7.404], [4.509, 2.993, 8.118], [5.882, 2.929, 9.01], [7.6, 8.615, 7.502], [10.55, 10.448, 12.022], [8.395, 4.027, 12.393], [6.89, 9.838, 9.808], [5.556, 5.339, 5.067], [1.045, 4.351, 5.728], [3.905, 9.76, 9.65], [8.348, 3.036, 8.068], [1.243, 9.675, 5.341], [7.619, 4.746, 9.96], [8.893, 4.693, 11.004], [0.204, 8.68, 6.118], [4.656, 8.067, 11.466], [8.812, 7.21, 15.093], [6.415, 0.152, 15.333], [8.877, 8.041, 9.553], [4.457, 6.346, 7.187], [8.694, 1.603, 11.131], [4.944, 6.852, 10.408], [7.862, 9.688, 6.287], [9.864, 2.401, 6.031], [9.971, 3.934, 10.102], [4.021, 10.445, 8.227], [7.293, 3.114, 5.619], [2.915, 6.08, 5.094], [0.896, 3.311, 9.715], [3.371, 5.82, 8.25], [4.822, 3.277, 6.538], [7.117, 3.914, 8.648], [9.771, 10.485, 9.459], [1.555, 5.878, 5.984], [7.747, 3.037, 13.491], [3.652, 4.265, 8.667], [3.831, 10.454, 5.107], [1.917, 5.953, 7.565], [3.85, 1.557, 8.316], [6.113, 4.17, 6.066], [1.048, 9.155, 11.742], [6.272, 7.285, 9.547], [1.605, 5.735, 12.844], [4.915, 0.283, 11.782], [1.891, 1.73, 5.96], [5.171, 9.845, 7.245], [2.019, 4.137, 10.502], [8.015, 0.734, 6.776], [0.844, 2.901, 6.464], [0.134, 6.434, 12.782], [9.223, 9.119, 5.609], [2.683, 10.059, 7.392], [0.941, 3.118, 8.078], [10.18, 8.945, 9.197], [7.342, 8.449, 9.107], [2.395, 0.167, 5.905], [4.872, 5.457, 11.194], [7.554, 9.868, 12.709], [8.362, 2.306, 6.597], [0.882, 8.616, 10.238], [4.749, 7.971, 5.188], [0.517, 7.113, 5.726], [4.431, 6.442, 5.573], [3.369, 6.737, 19.094], [0.293, 8.938, 7.725], [0.86, 1.817, 10.388], [5.069, 9.499, 5.646], [6.23, 9.392, 17.917], [9.438, 2.731, 19.901], [1.82, 5.73, 19.729], [4.539, 9.318, 22.029], [5.656, 7.569, 22.317], [7.021, 0.566, 23.79], [4.401, 6.973, 16.133], [4.537, 5.823, 22.029], [5.654, 0.568, 22.315], [7.209, 7.114, 14.791], [1.998, 8.158, 15.488], [8.32, 9.312, 23.418], [4.539, 2.32, 22.027], [1.601, 1.099, 17.693], [9.789, 5.815, 22.029], [7.065, 2.312, 21.831], [9.464, 0.562, 23.84], [0.763, 5.731, 17.959], [7.142, 9.487, 19.701], [3.071, 9.316, 23.422], [6.852, 5.668, 19.633], [4.215, 4.07, 23.841], [3.724, 9.472, 17.673], [9.953, 2.534, 18.0], [9.464, 4.06, 23.839], [5.654, 4.071, 22.315], [9.468, 7.564, 23.846], [8.316, 2.311, 23.416], [6.389, 2.315, 19.423], [8.962, 9.189, 18.932], [4.162, 5.422, 13.882], [3.068, 2.318, 23.417], [8.604, 2.609, 16.219], [1.772, 4.069, 23.791], [9.79, 9.312, 22.028], [2.102, 9.909, 16.466], [8.242, 1.031, 19.534], [10.908, 7.564, 22.321], [10.904, 4.063, 22.316], [1.819, 9.307, 21.838], [8.319, 5.813, 23.418], [10.909, 0.949, 20.067], [9.988, 7.438, 18.372], [4.22, 7.571, 23.848], [1.135, 3.987, 17.089], [10.802, 4.124, 20.288], [11.123, 7.289, 20.108], [5.832, 0.489, 20.228], [7.067, 9.31, 21.834], [7.027, 7.564, 23.791], [9.76, 0.125, 14.405], [3.693, 0.45, 15.656], [7.022, 4.067, 23.789], [3.068, 5.819, 23.421], [5.571, 4.016, 20.217], [1.815, 2.312, 21.833], [7.907, 3.841, 19.427], [10.061, 0.296, 18.269], [7.066, 5.814, 21.833], [4.967, 2.627, 15.508], [1.816, 5.812, 21.835], [2.806, 4.387, 16.171], [4.531, 1.831, 18.48], [4.214, 0.57, 23.84], [9.788, 2.311, 22.025], [10.15, 3.772, 15.835], [1.777, 7.563, 23.796], [1.773, 0.568, 23.791], [8.509, 6.561, 19.293], [6.687, 9.005, 14.287], [2.328, 3.719, 18.879], [10.904, 0.563, 22.316], [6.528, 2.18, 12.805], [5.257, 0.527, 16.986], [0.584, 8.027, 12.765], [6.961, 0.604, 11.369], [1.09, 0.164, 14.803], [6.904, 2.109, 17.445], [0.597, 9.172, 17.658], [3.298, 7.376, 14.214], [3.204, 4.602, 12.084], [9.197, 6.994, 16.602], [9.301, 0.669, 16.316], [5.99, 7.663, 20.0], [4.915, 4.764, 15.933], [8.853, 1.94, 14.086], [5.865, 5.801, 17.89], [8.986, 8.826, 14.702], [4.738, 7.666, 18.061], [4.481, 1.426, 13.894], [4.791, 8.936, 13.914], [2.588, 1.755, 19.502], [2.595, 9.557, 12.006], [3.383, 2.813, 12.763], [9.683, 6.043, 11.515], [9.748, 6.31, 14.116]]}, "run_times": ["melt and quench of 2 cells with the learned potential PET-MAD, 64 runs (168 atoms): 3,961 to 6,236 s each on 4 vCPUs (AMD EPYC, Intel Xeon).", "r²SCAN relaxation, 126 runs (168 atoms): 419 to 7,261 s each on 16 vCPUs (AMD EPYC, Intel Xeon).", "HSE06 single point, 4 runs (168 atoms): 572 to 2,660 s each on 16 vCPUs (AMD EPYC, Intel Xeon).", "r²SCAN relaxation, with no result as it passed its time limit: 21,604 s on 16 vCPUs (AMD EPYC)."]}